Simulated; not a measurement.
{"formula": "Ba2PtSn3", "space_group": "Pmm2", "property": "plasma frequency and Fermi velocity", "method": {"name": "r²SCAN", "program": "The DFT code and BoltzTraP2 26.3.1", "known_error": "In our tests on 28 metals, its plasma frequencies missed the measured ones by 13% in the median and were mostly too high, most of all in the magnets Fe and FeSn, at 1.7 and 2.6 times the measured."}, "notes": ["BoltzTraP2 interpolated the bands from 1200 irreducible k-points. The sums over the Fermi surface are at 300 K, without spin–orbit coupling. The plasma frequency is Drude's, unscreened. All electrons are taken to have one mean free path λ, which isn't calculated. Correlations that make electrons heavier are left out."], "structure": {"cell": {"a": 4.703, "b": 5.1, "c": 8.296}, "sites": [["Ba", "1a", 0, 0, 0], ["Ba", "1c", 0.5, 0, 0.4732], ["Pt", "1b", 0, 0.5, 0.3078], ["Sn", "1b", 0, 0.5, 0.6246], ["Sn", "1d", 0.5, 0.5, 0.1685], ["Sn", "1d", 0.5, 0.5, 0.8227]], "relaxed_in": "r²SCAN", "starting_structure": "a calculated one from the Alexandria database"}, "values": {"plasma_frequency_eV": 2.64, "rms_fermi_velocity_1e5_m_per_s": 4.45, "resistivity_times_mean_free_path_1e-16_ohm_m2": 33.2, "lowest_plasma_frequency_eV": 2.04, "highest_plasma_frequency_eV": 3.26, "resistivity_times_mean_free_path_along_best_axis_1e-16_ohm_m2": 24.3, "resistivity_times_mean_free_path_along_worst_axis_1e-16_ohm_m2": 42.4}, "ground_state": {"method": "r²SCAN", "program": "dft", "energy_above_hull_meV_per_atom": 34, "magnetic_order": "none"}, "notes_on_the_results": {"notes": ["The plasma frequency is 3.26 eV along a, 2.47 along c and 2.04 along b, with a root mean square of 2.64. On their own k-mesh, these sums have 0.45 states per eV and atom at the Fermi level.", "The resistivity times λ is 24.3 × 10⁻¹⁶ Ω m² along a, 39.1 along c and 42.4 along b, with a harmonic mean of 33.2."]}, "run_times": {"this_property": ["r²SCAN single point with band energies (6 atoms, 224 k-points, bands at 80 k-points): 26 s on 4 vCPUs (AMD EPYC).", "r²SCAN single point with band energies, 6 runs (6 atoms, 224 k-points): from 10 s (bands at 192 k-points) to 34 s (bands at 1,200 k-points) on 16 vCPUs (AMD EPYC), summing to 1.8 min.", "BoltzTraP2, band interpolation and Boltzmann transport, 4 runs (6 atoms, 4 bands): from 3 s (80 irreducible k-points) to 10 s (1,200 irreducible k-points) on 4 vCPUs (AMD EPYC), summing to 20 s.", "Together these used 32 vCPU-minutes."]}}